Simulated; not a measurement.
{"subject": "A step of wet etching: the Ga–N bond of Ga(OH)F(H₂O)–NHGa(OH)₂(H₂O), attacked in water by HF, with 3 further water molecules", "context": "The cluster is a free molecule that stands for one site of GaN, with no lattice to hold it. A metal starts with at most four neighbours here, fewer than it has in many solids, and so may react far more easily than its film. Its levels include its uptake of water, which is taken to be fast, so they aren't like for like with a nonmetal's. It can take up only the case's own few waters, which it shares with any second metal, so it may still have too few. The etchant is met in dilute HF. Clusters and etchants are crossed systematically, so this needn't be a workable etch, and one step's rate isn't a film's etch rate.", "cluster_smiles": "[OH][Ga]([OH])(<-[OH2])[NH:2][Ga:1]([OH])(<-[OH2])[F]", "etchant_smiles": "[FH:3]", "numbered_atoms": "1 is the centre, 2 leaves it, and 3 or an atom like it attacks. Protons on N, O, S and halogens are free to move, so the names are of the starting forms.", "total_charge": 0, "method": {"search": "A learned potential (OrbMol-v2), with a correction for the solvent that we fitted to DFT, searched at random for the complexes, intermediates and saddles, with protons passing directly or by way of the other molecules. It kept only paths on which the named etchant breaks the named bond, though a water may bind the centre too, and which leave the cluster's other bonds whole. So an attack by another of the molecules, on another bond or on a capping group may be faster. It also left out structures with a further bridge to a metal, which can be much lower. Most of that search ran on a quicker network that we taught to copy the potential, which then refined the lowest. A second search tried more of the waters on each metal, and other ways of sharing them and their protons, at the minima and saddles of the likelier paths, and a third did so again at those that then seemed to decide the barrier. DFT converged those that seemed clearly lower, and ωB97M-V chose among them. B3LYP-D4 binds each of a metal's ligands about 10 kJ/mol more weakly than ωB97M-V. That, and its liking for H₃O⁺, were then allowed for in choosing those forms, the paths and the side wells. All structures are closed shells, so no path by way of radicals, or of the solid's own electrons and holes, was searched.", "structures_and_vibrations": "B3LYP-D4 in PySCF, in a C-PCM continuum of water with SMD's radii (but at least 2 Å for metals), then converged the lowest candidates, followed each saddle downhill to both its ends by relaxations in short steps, and gave the vibrations, by differences of its forces. Its basis is def2-SVP on H to F, and def2-TZVP on heavier atoms without the main groups' f functions, with diffuse functions on N, chalcogens and halogens. Every structure, vibration and energy here is from DFT or beyond. ", "energies": "Final energies are single points by PySCF, in the def2-TZVPD basis with density fitting, in SMD's continuum of water at 25 °C, with SMD18's radii for Br and I and at least 2 Å for each metal. Elements past Kr have def2's scalar-relativistic core potentials, and there is no other relativity, no spin–orbit coupling and no counterpoise correction. The second continuum is C-PCM, with 1.2 times the van der Waals radii (1.32 Å for H, and at least 2.4 Å for metals) and no surface tensions. The values in a vacuum are on the same structures. There most ions with two or more negative charges don't bind their last electrons, which only the basis holds in. CCSD(T) is a composite estimate of its basis limit in a vacuum, with ωB97M-V's solvation energy added: Hartree–Fock in quadruple zeta, MP2's correlation extrapolated from triple and quadruple zeta (both by PySCF), and Psi4's DLPNO-CCSD(T) less its local MP2 in triple zeta, with its normal cut-offs, but for a tight one on pairs and looser ones on triples. The bases are jun-cc-pV(n+d)Z for H, B to F and Al to Cl, cc-pwCVnZ for the d block, and aug-cc-pwCVnZ less its highest diffuse shell for the heavier p block, with core potentials from Cu on. The d block's outer cores and the heavier p block's d shells are correlated, and other cores are frozen. On 14 small reactions of ours, the local approximation was 0.014 eV (0.6% of their mean size) from canonical CCSD(T) on average, and at most 0.04 eV (3%), and bound every complex a little too weakly.", "charges_and_bond_orders": "Charges, Wiberg's bond orders (both in intrinsic atomic orbitals) and frontier levels are ωB97M-V's in SMD. Atoms are numbered by their lines in that point's own structure, and angles are in degrees.", "free_energies": "A free energy adds to each method's energy the zero-point and thermal terms of a rigid rotor and harmonic oscillator, with Grimme's free-rotor entropy for soft modes, at 1 mol/L. Each state is the lowest arrangement that was found for it, with no symmetry number or entropy of conformers, so values are for one bond. Changes of conformer and of hydrogen bonds, the moves of protons away from an intermediate's centre or within the reactants' and products' complexes, and a metal's uptake of water are all taken to be fast.", "barriers_and_rates": "The barrier is the largest rise in free energy along the path, from the separate reactants, their complex, or any intermediate that is reached before that rise's top. B3LYP-D4, with estimated thermal terms, judges which minima off the path are so reached. But where such a minimum seemed deep enough to raise the barrier, and its way in lay within about 30 kJ/mol of that top, ωB97M-V at 25 °C settles it for all methods. Every method's barrier is along the path that is lowest by ωB97M-V, which needn't be its own lowest. Rates are Eyring's, with no tunnelling or recrossing. The continuum is that of pure water at 25 °C at every temperature, which is a rough stand-in for a hot or concentrated bath, and its own entropy is counted in the energy. Bringing molecules together costs a gas's entropy here, so a barrier from the separate reactants probably grows too fast with temperature, by roughly 15 kJ/mol in 100 K, and these rates give no reliable activation energy."}, "known_errors": "These calculations missed their check against measurements, in every method. On 31 measured rates of molecules in water, ωB97M-V's barriers are 13 kJ/mol (17%) off on average, which is over a hundredfold in rate. It orders 49 of 53 clearly different pairs of molecules' rates rightly, but its differences are about as far off as the measured ones are large. Against 19 etch rates of Si, Ge and their compounds, each taken as one site's barrier, it's 27 kJ/mol (30%) off, and orders only 16 of 21 clear pairs rightly, so it doesn't predict selectivities. Its 22 activation energies are 30 kJ/mol (51%) too low on average. No molecule tested an oxidation, fluoride's attack on Si, or any bond of Si or Ge but Si–O, and nothing tested HfO₂, ZrO₂, a low-k film or any III–V compound but AlN. For metals, ωB97M-V's barriers are 15 kJ/mol (29%) too low on average for eight exchanges on dissolved Al and Ga. Against nine etch rates of metals' oxides they are 44 (54%) too low, and order only 8 of 14 clear pairs rightly. In our own tests, three new searches in place of the one, with an earlier and less thorough way of following them up, moved 102 barriers by 4 kJ/mol (6%) on average, 13 of them by over 10, and by at most 26. Converging and vibrating the structures again in a triple-zeta basis on every atom moved 21 smaller cases' barriers by 1.2 kJ/mol (1.4%) on average, and by at most 4. The forces leave out the grid's response. Adding it, on a finer grid, moved 34 structures' free energies by 0.3 kJ/mol on average (0.4% of a typical barrier), and by at most 3.", "separate_reactants": {"about": "The zero of every level is the cluster alone at 1 mol/L, and the etchant together with its waters at 1 mol/L, each in the continuum. The cluster's form has NH₂(Ga)(Ga) and OH(Ga) in place of the named form's NH(Ga)(Ga) and OH₂(Ga), since none was found that is clearly lower by ωB97M-V. Its metal has taken up no more water there, so the other levels include any that it then binds.", "cluster": {"centre": "Ga6", "centre's_charge": 1.42, "centre's_neighbours": [{"atoms": "Ga6–N5", "group": "NH₂(Ga), which leaves", "length_ang": 1.97, "bond_order": 0.52, "charge": -0.96, "hydrogen_bonds_accepted": 0}, {"atoms": "Ga6–O7", "group": "OH", "length_ang": 1.871, "bond_order": 0.59, "charge": -0.86, "hydrogen_bonds_accepted": 1, "angle_from_the_leaving_atom": 103}, {"atoms": "Ga6–O8", "group": "OH", "length_ang": 1.834, "bond_order": 0.71, "charge": -0.94, "hydrogen_bonds_accepted": 0, "angle_from_the_leaving_atom": 114}, {"atoms": "Ga6–F9", "group": "F", "length_ang": 1.825, "bond_order": 0.57, "charge": -0.64, "hydrogen_bonds_accepted": 0, "angle_from_the_leaving_atom": 108}], "highest_filled_eV": -10.938, "lowest_empty_eV": 0.304, "imaginary_modes_counted_as_real_per_cm": ["13i"]}, "etchant_with_its_waters": {"molecules": "HF + 3 H₂O", "highest_filled_eV": -11.694}}, "mechanism": "binding first: the metal takes a new group, beside its waters or in place of one, and the bond breaks afterwards", "lowest_path_found": [{"point": "the reactants' complex", "molecules": "Ga₂H₉NO₅F⁺ + F⁻ + 3 H₂O", "free_energy_at_25_C_kJ_per_mol": {"ωB97M-V": -6.4, "PBE0-D3(BJ)": -16.3, "r²SCAN-D4": -18.1, "LC-ωPBE-D3(BJ)": -9.5, "ωB97M-V in C-PCM": -4.6}, "energy_without_thermal_terms_by_ωB97M-V_kJ_per_mol": -78.5, "centre": "Ga6", "centre's_charge": 1.44, "centre's_neighbours": [{"atoms": "Ga6–N5", "group": "NH₂(Ga), which leaves", "length_ang": 1.949, "bond_order": 0.55, "charge": -0.95, "hydrogen_bonds_accepted": 0}, {"atoms": "Ga6–O7", "group": "OH", "length_ang": 1.829, "bond_order": 0.7, "charge": -0.88, "hydrogen_bonds_accepted": 1, "angle_from_the_leaving_atom": 109}, {"atoms": "Ga6–O8", "group": "OH₂", "length_ang": 1.906, "bond_order": 0.5, "charge": -0.75, "hydrogen_bonds_accepted": 0, "angle_from_the_leaving_atom": 108}, {"atoms": "Ga6–F9", "group": "F", "length_ang": 1.817, "bond_order": 0.59, "charge": -0.63, "hydrogen_bonds_accepted": 0, "angle_from_the_leaving_atom": 110}]}, {"point": "saddle 1", "what": "Between the two ends of its descents, Ga6–F10 forms.", "unstable_mode_per_cm": "60i", "that_mode_mostly_changes": ["Ga6–F10"], "free_energy_at_25_C_kJ_per_mol": {"ωB97M-V": 3.5, "PBE0-D3(BJ)": 8.3, "r²SCAN-D4": -6.5, "LC-ωPBE-D3(BJ)": 10.4, "ωB97M-V in C-PCM": 2.0}, "energy_without_thermal_terms_by_ωB97M-V_kJ_per_mol": -78.4, "centre": "Ga6", "centre's_charge": 1.4, "centre's_neighbours": [{"atoms": "Ga6–N5", "group": "NH₂(Ga), which leaves", "length_ang": 1.95, "bond_order": 0.56, "charge": -0.95, "hydrogen_bonds_accepted": 0}, {"atoms": "Ga6–O7", "group": "OH", "length_ang": 1.819, "bond_order": 0.75, "charge": -0.92, "hydrogen_bonds_accepted": 0, "angle_from_the_leaving_atom": 122}, {"atoms": "Ga6–O8", "group": "OH₂", "length_ang": 1.93, "bond_order": 0.47, "charge": -0.73, "hydrogen_bonds_accepted": 0, "angle_from_the_leaving_atom": 108}, {"atoms": "Ga6–F9", "group": "F", "length_ang": 1.845, "bond_order": 0.53, "charge": -0.61, "hydrogen_bonds_accepted": 1, "angle_from_the_leaving_atom": 104}, {"atoms": "Ga6–F10", "group": "F", "length_ang": 2.812, "bond_order": 0.09, "charge": -0.68, "hydrogen_bonds_accepted": 3, "angle_from_the_leaving_atom": 79}]}, {"point": "intermediate 1", "what": "an intermediate with the bond whole, and a new group other than water on the metal", "molecules": "Ga₂H₁₁NO₆F₂ + 2 H₂O", "free_energy_at_25_C_kJ_per_mol": {"ωB97M-V": -30.8, "PBE0-D3(BJ)": -17.2, "r²SCAN-D4": -36.4, "LC-ωPBE-D3(BJ)": -18.1, "ωB97M-V in C-PCM": -39.9}, "energy_without_thermal_terms_by_ωB97M-V_kJ_per_mol": -111.1, "centre": "Ga6", "centre's_charge": 1.34, "centre's_neighbours": [{"atoms": "Ga6–N5", "group": "NH₂(Ga), which leaves", "length_ang": 2.029, "bond_order": 0.47, "charge": -0.95, "hydrogen_bonds_accepted": 0}, {"atoms": "Ga6–O7", "group": "OH₂", "length_ang": 2.102, "bond_order": 0.33, "charge": -0.7, "hydrogen_bonds_accepted": 0, "angle_from_the_leaving_atom": 94}, {"atoms": "Ga6–O8", "group": "OH₂", "length_ang": 2.059, "bond_order": 0.37, "charge": -0.72, "hydrogen_bonds_accepted": 0, "angle_from_the_leaving_atom": 90}, {"atoms": "Ga6–F9", "group": "F", "length_ang": 1.911, "bond_order": 0.46, "charge": -0.64, "hydrogen_bonds_accepted": 1, "angle_from_the_leaving_atom": 91}, {"atoms": "Ga6–F10", "group": "F", "length_ang": 1.869, "bond_order": 0.51, "charge": -0.67, "hydrogen_bonds_accepted": 0, "angle_from_the_leaving_atom": 177}, {"atoms": "Ga6–O12", "group": "OH₂", "length_ang": 2.076, "bond_order": 0.35, "charge": -0.7, "hydrogen_bonds_accepted": 0, "angle_from_the_leaving_atom": 89}]}, {"point": "saddle 2", "what": "Between the two ends of its descents, Ga6–N5 breaks.", "unstable_mode_per_cm": "106i", "that_mode_mostly_changes": ["N5–Ga6"], "free_energy_at_25_C_kJ_per_mol": {"ωB97M-V": 31.9, "PBE0-D3(BJ)": 44.5, "r²SCAN-D4": 29.7, "LC-ωPBE-D3(BJ)": 47.7, "ωB97M-V in C-PCM": 24.1}, "energy_without_thermal_terms_by_ωB97M-V_kJ_per_mol": -43.5, "centre": "Ga6", "centre's_charge": 1.42, "centre's_neighbours": [{"atoms": "Ga6–N5", "group": "NH₂(Ga), which leaves", "length_ang": 3.06, "bond_order": 0.09, "charge": -0.99, "hydrogen_bonds_accepted": 1}, {"atoms": "Ga6–O7", "group": "OH", "length_ang": 1.829, "bond_order": 0.7, "charge": -0.94, "hydrogen_bonds_accepted": 0, "angle_from_the_leaving_atom": 70}, {"atoms": "Ga6–O8", "group": "OH", "length_ang": 1.867, "bond_order": 0.57, "charge": -0.84, "hydrogen_bonds_accepted": 2, "angle_from_the_leaving_atom": 83}, {"atoms": "Ga6–F9", "group": "F", "length_ang": 1.849, "bond_order": 0.51, "charge": -0.61, "hydrogen_bonds_accepted": 1, "angle_from_the_leaving_atom": 75}, {"atoms": "Ga6–F10", "group": "F", "length_ang": 1.836, "bond_order": 0.56, "charge": -0.65, "hydrogen_bonds_accepted": 0, "angle_from_the_leaving_atom": 172}]}, {"point": "the products' complex", "molecules": "GaH₇NO₃⁺ + GaH₂O₂F₂⁻ + 3 H₂O", "free_energy_at_25_C_kJ_per_mol": {"ωB97M-V": -35.2, "PBE0-D3(BJ)": -38.7, "r²SCAN-D4": -43.4, "LC-ωPBE-D3(BJ)": -32.9, "ωB97M-V in C-PCM": -37.2}, "energy_without_thermal_terms_by_ωB97M-V_kJ_per_mol": -106.9, "centre": "Ga6", "centre's_charge": 1.45, "centre's_neighbours": [{"atoms": "Ga6–N5", "group": "NH₃(Ga), which leaves", "length_ang": 3.837, "bond_order": 0, "charge": -0.78, "hydrogen_bonds_accepted": 0}, {"atoms": "Ga6–O7", "group": "OH", "length_ang": 1.842, "bond_order": 0.66, "charge": -0.88, "hydrogen_bonds_accepted": 1}, {"atoms": "Ga6–O8", "group": "OH", "length_ang": 1.842, "bond_order": 0.64, "charge": -0.88, "hydrogen_bonds_accepted": 1}, {"atoms": "Ga6–F9", "group": "F", "length_ang": 1.823, "bond_order": 0.58, "charge": -0.64, "hydrogen_bonds_accepted": 0}, {"atoms": "Ga6–F10", "group": "F", "length_ang": 1.843, "bond_order": 0.52, "charge": -0.62, "hydrogen_bonds_accepted": 1}]}], "barrier": {"at_25_C_kJ_per_mol": {"ωB97M-V": 62.7, "PBE0-D3(BJ)": 61.7, "r²SCAN-D4": 66.1, "LC-ωPBE-D3(BJ)": 65.9, "ωB97M-V in C-PCM": 64.0}, "range_over_the_methods_kJ_per_mol": 4.4, "that_range_as_percent_of_ωB97M-V's_barrier": 7, "by_ωB97M-V_it_runs": "from intermediate 1 to saddle 2", "its_parts_by_ωB97M-V_kJ_per_mol": {"energy_in_a_vacuum": 78.5, "the_continuum": -10.9, "zero_point_energy": -3.8, "thermal_enthalpy": 0.2, "minus_T_times_entropy": -1.3}, "the_same_rise_by_the_structures'_B3LYP-D4_kJ_per_mol": 62.5}, "rates": [{"celsius": 25, "barrier_by_ωB97M-V_kJ_per_mol": 62.7, "log10_of_the_rate_per_second_with_1_mol_per_L_of_etchant": {"ωB97M-V": 1.8, "PBE0-D3(BJ)": 2.0, "r²SCAN-D4": 1.2, "LC-ωPBE-D3(BJ)": 1.2, "ωB97M-V in C-PCM": 1.6}}, {"celsius": 80, "barrier_by_ωB97M-V_kJ_per_mol": 62.7, "log10_of_the_rate_per_second_with_1_mol_per_L_of_etchant": {"ωB97M-V": 3.6, "PBE0-D3(BJ)": 3.7, "r²SCAN-D4": 3.1, "LC-ωPBE-D3(BJ)": 3.1, "ωB97M-V in C-PCM": 3.4}}], "net_reaction": {"about": "That bond's reaction with the neutral reagent, between separate molecules in the continuum with no explicit water, each at 1 mol/L but for water, which is pure. The form of [OH][Ga]([OH])(<-[OH2])[NH][Ga]([OH])(<-[OH2])[F] that is used has NH₂(Ga)(Ga) and OH(Ga) in place of the named form's NH(Ga)(Ga) and OH₂(Ga), since none was found that is clearly lower by ωB97M-V. The form of [NH2][Ga]([OH])([OH])<-[OH2] that is used has NH₃(Ga) and OH(Ga) in place of the named form's NH₂(Ga) and OH₂(Ga), since none was found that is clearly lower by ωB97M-V. Against eight measured equilibria, ωB97M-V's net reactions are 28 kJ/mol (109%) too favourable for the four in which HF replaces a borate's OH, and 6 (47%) off on average for the rest. Against the NBS tables (Wagman et al., J. Phys. Chem. Ref. Data 11, Suppl. 2, 1982), ωB97M-V in SMD hydrates a lone HF 14 kJ/mol (43%) too weakly, and a water 4 kJ/mol (16%) too strongly, which by itself makes the side with HF too high.", "smiles": "F + [OH][Ga]([OH])(<-[OH2])[NH][Ga]([OH])(<-[OH2])[F] >> [NH2][Ga]([OH])([OH])<-[OH2] + [OH][Ga](<-[OH2])([F])[F]", "free_energy_at_25_C_kJ_per_mol": {"ωB97M-V": -39.4, "PBE0-D3(BJ)": -31.8, "r²SCAN-D4": -38.1, "LC-ωPBE-D3(BJ)": -36.3, "CCSD(T)": -38.4, "ωB97M-V in C-PCM": -31.4}, "energy_without_thermal_terms_by_ωB97M-V_kJ_per_mol": -25.8}, "starts_in_the_search": 10626, "series": ["M(OH)F(H₂O)–NHM(OH)₂(H₂O), in which what changes is the element M", "Ga(OH)F(H₂O)–NHGa(OH)₂(H₂O) with each etchant"], "structures_ang": {"the separate cluster": ["O -1.006 2.679 -1.173", "Ga -0.917 1.040 -0.368", "O -2.308 0.341 0.593", "O -0.546 -0.262 -1.807", "N 0.690 0.874 0.736", "Ga 1.418 -0.942 0.970", "O 1.210 -1.701 -0.728", "O 0.675 -1.863 2.370", "F 3.200 -0.784 1.328", "H -1.899 2.882 -1.491", "H -3.154 0.422 0.128", "H -0.225 0.135 -2.634", "H 0.174 -0.942 -1.479", "H 1.424 1.472 0.338", "H 1.056 -2.658 -0.704", "H 0.492 1.266 1.664", "H -0.283 -1.960 2.257"], "the reactants' complex": ["O -2.522 1.071 -0.021", "Ga -0.729 1.178 -0.411", "O -0.108 2.537 -1.489", "O 0.271 1.279 1.224", "N -0.243 -0.490 -1.325", "Ga 0.305 -2.010 -0.236", "O 2.070 -1.831 0.208", "O -0.844 -2.088 1.283", "F -0.071 -3.557 -1.114", "F -0.355 -0.378 2.931", "O 2.730 0.771 0.601", "O -3.233 -1.462 0.462", "O 2.557 2.090 -1.811", "H -2.825 1.755 0.595", "H -0.283 3.418 -1.126", "H -0.001 0.609 1.968", "H 1.265 1.131 1.044", "H -1.042 -0.779 -1.902", "H 2.382 -2.492 0.844", "H -0.625 -1.377 2.030", "H 2.766 1.181 -0.298", "H 0.512 -0.280 -1.988", "H -3.065 -0.490 0.317", "H 2.591 -0.198 0.447", "H -3.940 -1.513 1.123", "H -1.808 -1.919 1.016", "H 2.661 1.555 -2.612", "H 1.586 2.291 -1.757"], "saddle 1": ["O -1.129 1.652 -0.053", "Ga 0.227 1.161 -1.259", "O 0.892 2.213 -2.618", "O 1.671 1.790 0.097", "N 0.820 -0.706 -0.922", "Ga 0.134 -1.551 0.697", "O 1.193 -2.546 1.790", "O -0.961 -0.253 1.615", "F -1.187 -2.684 0.083", "F 2.210 0.032 1.741", "O 0.521 0.628 3.580", "O -1.236 0.515 -2.620", "O -2.761 -1.429 -1.697", "H -1.999 1.690 -0.478", "H 1.698 2.665 -2.332", "H 1.918 1.091 0.816", "H 1.425 2.602 0.567", "H 0.556 -1.290 -1.722", "H 1.895 -1.933 2.072", "H -0.510 0.093 2.451", "H 0.592 0.015 4.327", "H 1.845 -0.732 -0.884", "H -1.123 0.565 1.000", "H 1.291 0.412 2.977", "H -1.817 -0.246 -2.310", "H -0.884 0.261 -3.488", "H -3.053 -2.061 -2.372", "H -2.226 -1.956 -1.060"], "intermediate 1": ["O -1.195 1.219 1.868", "Ga -0.976 -0.642 1.685", "O -2.314 -1.645 2.456", "O 0.690 -1.245 2.276", "N -0.740 -0.735 -0.250", "Ga 0.841 0.225 -1.084", "O 0.931 1.679 0.432", "O 2.132 -0.838 0.116", "F 0.910 -1.060 -2.497", "F 2.236 1.206 -1.850", "O -2.275 2.347 -0.364", "O -0.495 1.450 -2.096", "O 2.313 -3.052 -1.457", "H 0.147 1.687 1.061", "H -3.192 -1.306 2.223", "H 2.331 -1.717 -0.296", "H -1.599 -0.421 -0.711", "H -0.634 -1.715 -0.528", "H 1.004 2.571 0.059", "H 0.956 -0.903 3.141", "H 1.701 -1.025 1.009", "H -3.166 2.002 -0.526", "H -1.991 1.955 0.502", "H -0.042 2.201 -2.514", "H -1.196 1.840 -1.486", "H 3.161 -3.189 -1.905", "H -1.348 1.539 2.769", "H 1.808 -2.430 -2.034"], "saddle 2": ["O -0.881 0.872 2.374", "Ga -1.293 -0.301 0.665", "O -2.517 -1.390 1.510", "O 0.524 -1.064 0.919", "N -1.372 1.239 -0.413", "Ga 1.240 1.148 -2.003", "O 0.465 2.795 -2.175", "O 1.956 0.659 -0.350", "F 0.244 -0.262 -2.666", "F 2.664 1.148 -3.162", "O 0.274 -3.533 -0.214", "O -1.443 -1.526 -1.072", "O 1.253 2.282 1.715", "H -0.076 1.450 2.196", "H -2.687 -1.094 2.416", "H 1.184 -0.471 0.423", "H -1.660 2.059 0.124", "H -0.318 2.743 -1.598", "H -2.048 1.132 -1.172", "H 0.598 -1.978 0.547", "H 2.909 0.489 -0.406", "H 0.936 -3.894 -0.826", "H 0.032 -4.270 0.369", "H -1.022 -2.398 -0.904", "H -0.864 -1.100 -1.753", "H 1.014 3.153 1.363", "H -0.670 0.352 3.166", "H 1.559 1.759 0.929"], "the products' complex": ["O -1.138 -0.545 2.982", "Ga -1.078 -0.743 1.159", "O -2.142 -1.949 0.277", "O 0.745 -1.073 0.652", "N -1.511 1.050 0.450", "Ga 0.932 0.584 -2.472", "O 2.120 1.596 -1.494", "O 0.979 -1.156 -1.868", "F 1.238 0.701 -4.265", "F -0.779 1.241 -2.274", "O 2.235 1.035 1.096", "O -1.393 -2.465 -2.277", "O 0.462 1.756 3.203", "H -0.828 -1.330 3.458", "H -2.269 -2.772 0.774", "H 1.366 -0.324 0.920", "H -1.296 1.140 -0.561", "H -0.968 1.765 0.947", "H -2.502 1.278 0.580", "H 0.864 -1.158 -0.380", "H 0.161 -1.645 -2.134", "H 2.238 1.327 0.138", "H 3.163 0.901 1.342", "H -1.719 -2.286 -1.356", "H 2.121 2.529 -1.753", "H -2.002 -1.983 -2.857", "H -0.090 0.944 3.238", "H 1.091 1.582 2.473"]}, "run_times": ["search by a learned potential (OrbMol-v2) plus a model of solvation (28 atoms): 1,003 s on 32 vCPUs (AMD EPYC).", "convergence of saddles, with the descents to their ends, by B3LYP-D4 in C-PCM water, in PySCF, 4 runs (28 atoms): 469 to 1,024 s each on 16 vCPUs (AMD EPYC, Intel Xeon).", "relaxation of the lowest candidates by B3LYP-D4 in C-PCM water, in PySCF, 4 runs (28 atoms): 511 to 739 s each on 16 vCPUs (AMD EPYC, Intel Xeon).", "search by a learned potential (OrbMol-v2) plus a model of solvation, 11 runs (11 to 28 atoms): 32 to 988 s each on 16 vCPUs (AMD EPYC, Intel Xeon).", "vibrations by B3LYP-D4 in C-PCM water, in PySCF, 8 runs (28 atoms): 653 to 1,025 s each on 32 vCPUs (AMD EPYC, Intel Xeon).", "def2-TZVPD single points in PySCF, in four functionals in SMD water, and in ωB97M-V also in C-PCM and a vacuum, 8 runs (28 atoms): 676 to 895 s each on 8 vCPUs (AMD EPYC, Intel Xeon).", "relaxation of the lowest candidates by B3LYP-D4 in C-PCM water, in PySCF (17 atoms): 261 s on 8 vCPUs (Intel Xeon).", "vibrations by B3LYP-D4 in C-PCM water, in PySCF (17 atoms): 430 s on 16 vCPUs (AMD EPYC).", "relaxation of the lowest candidates by B3LYP-D4 in C-PCM water, in PySCF, 9 runs (2 to 11 atoms): 12 to 157 s each on 4 vCPUs (AMD EPYC, Intel Xeon).", "vibrations by B3LYP-D4 in C-PCM water, in PySCF, 5 runs (2 to 11 atoms): 7 to 186 s each on 4 vCPUs (AMD EPYC, Intel Xeon).", "def2-TZVPD single points in PySCF, in four functionals in SMD water, and in ωB97M-V also in C-PCM and a vacuum, 6 runs (2 to 17 atoms): 11 to 381 s each on 4 vCPUs (AMD EPYC, Intel Xeon).", "search by a learned potential (OrbMol-v2) plus a model of solvation, 2 runs (2 to 8 atoms): 11 to 167 s each on 4 vCPUs (AMD EPYC)."]}